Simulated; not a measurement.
{"formula": "MgZn2Se3", "space_group": "Cc", "property": "point defect", "of": {"defect": "Zn on Mg's site"}, "method": {"name": "HSE06 supercell at one k-point, with the atoms held where r²SCAN left them after a search in PBEsol, and corrected for its size", "program": "VASP 6.6.1, with our DFT code for the band gap and the permittivities, and pydefect 0.10.1 for the correction"}, "notes": ["Charges from +2 to −2 were calculated, in a supercell of 48 atoms whose images lie 10.8 Å apart. There, at one mean-value k-point, away from Γ, VASP relaxed 15 defect structures with PBEsol, and then, with r²SCAN, the best at each charge that the defect held. A relaxation stops, often at its first step in the second functional, once it is predicted to gain under 4 meV more in the first or 8 meV in the second, and that gain is counted. One that runs out of steps may have up to 50 meV left. The size correction (after Kumagai and Oba) uses a static permittivity of 8.4 to 8.5 by axis.", "VASP then ran HSE06 on one of the defect's structures and on the perfect cell, with the atoms held. Those are the states that were stable in r²SCAN or might become so, and the hybrid hasn't tested any other charge. The valence-band top is the perfect cell's highest level, moved by r²SCAN's step from its k-point to the true top, and the gap of 2.8 eV is HSE06's by our DFT code.", "An electron that might trap itself beside it wasn't sought. Only the nearest neighbours are listed, so longer bonds may be left out.", "The remaining notes are on the crystal's structure and ground state.", "The gap in r²SCAN is typically 20 to 30% too narrow, by our tests."], "caution": "Some of these results are doubtful; see the notes after them.", "values": {"host_band_gap_eV": 2.78, "stable_charges": [0], "transition_levels": []}, "structure": {"cell": {"a": 7.051, "b": 12.238, "c": 7.042, "beta": 109.34}, "sites": [["Mg", "4a", 0, 0.0856, 0], ["Zn", "4a", 0.0007, 0.2527, 0.5005], ["Zn", "4a", 0.0019, 0.4172, 0.0005], ["Se", "4a", 0.37, 0.411, 0.1162], ["Se", "4a", 0.3714, 0.2432, 0.629], ["Se", "4a", 0.3861, 0.0824, 0.1296]], "relaxed_in": "r²SCAN", "starting_structure": "a calculated one from the Alexandria database"}, "ground_state": {"method": "r²SCAN", "program": "our DFT code", "energy_above_hull_meV_per_atom": 13, "magnetic_order": "none"}, "notes_on_the_results": {"notes": ["The defect is neutral at every Fermi level, with no level found in the gap. No positive state was found to be stable in the gap. No negative state was found to be stable in the gap.", "Counting from the valence-band top, the study from r²SCAN's energies, in the same gap, has no level in the gap.", "At a charge of 0, it has 4 Se at 2.46 Å, where Mg had 4 Se at 2.56 Å.", "HSE06 often makes so wide a gap too narrow, by a few tenths of an eV or, in the widest, by over 2 eV, so levels may lie further from one edge or both than is given, and one just inside the true gap may be missed."], "on_the_method": {"known_error": "This sort of defect wasn't checked systematically, but donors' levels deeper than 0.1 eV were 0.3 eV from measured ones on average, and anion vacancies' 0.5 eV."}}, "run_times": {"this_property": ["Our DFT code, r²SCAN single point (12 atoms, 36 k-points): 13 s on 4 vCPUs (AMD EPYC).", "Our DFT code, HSE06 single point (12 atoms, 36 k-points): 69 s on 16 vCPUs (AMD EPYC).", "Our DFT code, r²SCAN single point with band energies (12 atoms, 4×4×4 k-mesh, bands at 4 k-points): 18 s on 4 vCPUs (AMD EPYC).", "Our DFT code, r²SCAN DFPT Γ-point phonons, permittivity and Born charges with their ground state (12 atoms, 60 k-points, 5×5×5 k-mesh for the density and further k-points of its own for the field's response): 1.8 min on 16 vCPUs (AMD EPYC).", "pydefect, finite-size charge corrections, 13 runs: 2 to 4 s each on 4 vCPUs (AMD EPYC), summing to 39 s.", "Its runs, timed or not, include those on the perfect crystal, and the semilocal search for the defect's structures."]}}